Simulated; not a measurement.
{"formula": "CsThSe2Cl", "space_group": "P2_1/m", "property": "effective masses", "method": {"name": "r²SCAN+rVV10 without spin–orbit coupling or phonons, as the bare bands' conductivity masses, averaged over each edge's carriers at 300 K", "program": "The DFT code and BoltzTraP2 26.3.1", "known_error": "We have no test on the bands of thorium, whose masses depend strongly on the functional."}, "notes": ["A carrier's mass is the harmonic mean over directions.", "The distance to the next band is the least at one k-point, among the states within 0.1 eV of the edge.", "Values are capped at 50 mₑ. A heavier mass is only rough, and the interpolation's noise can make it far too light.", "In reality an actinide's 5f bands are much changed by spin–orbit coupling and by correlation, which are left out, so the figures for any edge that is made of them are only a rough guide.", "Coordinates of k are in the reciprocal axes of the conventional cell.", "The remaining notes are on the crystal's structure and ground state.", "The gap in r²SCAN+rVV10 is typically 20 to 30% too narrow, by our tests."], "caution": "The crystal's structure or ground state is in some doubt; see the notes after the results.", "structure": {"cell": {"a": 9.536, "b": 4.324, "c": 9.267, "beta": 103.17}, "sites": [["Cs", "2e", 0.2178, 0.25, 0.3153], ["Th", "2e", 0.3521, 0.25, 0.8193], ["Se", "2e", 0.613, 0.25, 0.3692], ["Se", "2e", 0.6631, 0.25, 0.9641], ["Cl", "2e", 0.0642, 0.25, 0.7189]], "relaxed_in": "r²SCAN+rVV10", "starting_structure": "a calculated one from the Alexandria database"}, "values": {"electron_mass_mₑ": 1.0, "electron_masses_by_direction_mₑ": {"along b": 0.56, "along c": 0.91, "normal to the bc plane": "over 50"}, "electron_density_of_states_mass_mₑ": 1.9, "effective_density_of_conduction_states_at_300_K_per_cm3": 6.4e+19, "conduction_bottom_at": "zone-boundary point k = (0.5, 0, 0)", "distance_to_the_next_conduction_band_eV": 0.27, "hole_mass_mₑ": 2.0, "hole_masses_by_direction_mₑ": {"along c": 0.89, "along b": 2.5, "normal to the bc plane": "over 50"}, "hole_density_of_states_mass_mₑ": 3.5, "effective_density_of_valence_states_at_300_K_per_cm3": 1.7e+20, "valence_top_at": "zone-boundary point k = (0.5, 0, −0.5)", "distance_to_the_next_valence_band_eV": 0.1}, "ground_state": {"method": "r²SCAN+rVV10", "program": "dft", "energy_above_hull_meV_per_atom": 63, "magnetic_order": "none"}, "notes_on_the_results": {"notes": ["Electrons, whose edge lies at the zone-boundary point k = (0.5, 0, 0): 0.56 mₑ along b, 0.91 along c and 160 normal to the bc plane, with a harmonic mean of 1.04. Their density-of-states mass, with all bands and valleys, is 1.86 mₑ. At the edge's own wavevector, the next band lies 0.34 eV higher. Among the states within 0.1 eV of the edge, that vertical distance falls to about 0.27 eV.", "Holes, whose edge lies at the zone-boundary point k = (0.5, 0, −0.5): 0.89 mₑ along c, 2.55 along b and over 130 normal to the bc plane, with a harmonic mean of 1.96. Their density-of-states mass, with all bands and valleys, is 3.52 mₑ. At the edge's own wavevector, the next band lies 0.35 eV lower. Among the states within 0.1 eV of the edge, that vertical distance falls to about 0.10 eV.", "The remaining notes are on the crystal's structure and ground state.", "The crystal's relaxation moved far from the starting structure."]}, "run_times": {"this_property": ["r²SCAN+rVV10 single point with band energies, 5 runs (10 atoms, 24 k-points): from 16 s (bands at 48 k-points) to 33 s (bands at 320 k-points) on 16 vCPUs (Intel Xeon), summing to 1.9 min.", "BoltzTraP2, band interpolation and Boltzmann transport (10 atoms, 8 bands, 553 irreducible k-points): 6 s on 4 vCPUs (AMD EPYC).", "Together these used 31 vCPU-minutes."]}}